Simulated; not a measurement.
{"formula": "C16H20N2OS", "space_group": "P-1", "property": "spin–orbit splittings at the band edges", "method": {"name": "r²SCAN with spin–orbit coupling", "program": "dft", "known_error": "In our tests on 11 semiconductors with no atom heavier than tellurium, r²SCAN's split-off energies were typically 5% under the measured ones (in Carrier and Wei, arXiv:cond-mat/0403409), while its gaps are usually too narrow, and its spin splittings have had only one test against measurement (Sakano et al., arXiv:1205.3005)."}, "notes": ["The bands, and so the gap, were made self-consistent with spin–orbit coupling, with no atom moved.", "The crystal has an inversion, which with time reversal keeps every level twofold, so no band's spins are split.", "Coordinates of k are in the reciprocal axes of the conventional cell.", "The remaining notes are on the crystal's structure and ground state.", "In a crystal of molecules, the gap in r²SCAN+rVV10 was typically 35 to 45% narrower than by G₀W₀ in our tests."], "caution": "The crystal's structure or ground state is in some doubt; see the notes after the results.", "values": {"r²SCAN_gap_without_the_coupling_eV": 3.3, "r²SCAN_gap_with_the_coupling_eV": 3.3, "valence_top_at": "zone-boundary point k = (0, 0.5, 0)", "conduction_bottom_at": "zone-boundary point k = (0.5, 0, −0.5)", "valence_spin_splitting_meV": 0, "valence_spin_splitting_coefficient_α_eV_Å": 0, "conduction_spin_splitting_meV": 0, "conduction_spin_splitting_coefficient_α_eV_Å": 0}, "structure": {"cell": {"a": 6.808, "b": 8.374, "c": 14.2, "alpha": 92.33, "beta": 90.45, "gamma": 114.7}, "sites": [["C", "2i", -0.0071, 0.1137, 0.3706], ["C", "2i", 0.0317, 0.1568, 0.1062], ["C", "2i", 0.0645, 0.8989, 0.7244], ["C", "2i", 0.0953, 0.1653, 0.2087], ["C", "2i", 0.0873, 0.7312, 0.9121], ["C", "2i", 0.099, 0.7192, 0.4053], ["C", "2i", 0.1117, 0.4728, 0.8773], ["C", "2i", 0.2054, 0.6594, 0.3259], ["C", "2i", 0.2202, 0.7603, 0.2371], ["C", "2i", 0.2092, 0.1889, 0.3997], ["C", "2i", 0.2643, 0.789, 0.9725], ["C", "2i", 0.3115, 0.2385, 0.2388], ["C", "2i", 0.3719, 0.2504, 0.3338], ["C", "2i", 0.3725, 0.6791, 0.9879], ["C", "2i", 0.3945, 0.6735, 0.6352], ["C", "2i", 0.4338, 0.6872, 0.3559], ["H", "2i", 0.0584, 0.2874, 0.617], ["H", "2i", 0.0707, 0.9789, 0.9178], ["H", "2i", 0.1313, 0.9359, 0.5774], ["H", "2i", 0.0759, 0.6388, 0.4664], ["H", "2i", 0.1115, 0.5192, 0.308], ["H", "2i", 0.1763, 0.202, 0.0632], ["H", "2i", 0.2008, 0.8561, 0.4276], ["H", "2i", 0.2336, 0.9585, 0.7471], ["H", "2i", 0.2522, 0.1985, 0.4742], ["H", "2i", 0.3113, 0.727, 0.1829], ["H", "2i", 0.2991, 0.9025, 0.2535], ["H", "2i", 0.3228, 0.9167, 1.0092], ["H", "2i", 0.3613, 0.4339, 0.9438], ["H", "2i", 0.2874, 0.6325, 0.6948], ["H", "2i", 0.3545, 0.5591, 0.5866], ["H", "2i", 0.4367, 0.2881, 0.187], ["H", "2i", 0.3567, 0.7692, 0.5978], ["H", "2i", 0.4288, 0.6118, 0.4175], ["H", "2i", 0.5139, 0.6461, 0.2997], ["H", "2i", 0.4672, 0.1735, 0.6252], ["O", "2i", 0.4671, 0.2851, 0.9583], ["N", "2i", 0.0075, 0.571, 0.8653], ["N", "2i", 0.2882, 0.5204, 0.9355], ["S", "2i", 0.0362, 0.2694, 0.8169]], "relaxed_in": "r²SCAN+rVV10", "starting_structure": "a measured one from the Crystallography Open Database"}, "ground_state": {"method": "r²SCAN+rVV10", "program": "dft", "energy_above_hull_meV_per_atom": 131, "magnetic_order": "none"}, "notes_on_the_results": {"notes": ["Without the coupling, neither edge is a threefold level that lies clear of the other bands, so no split-off energy is given.", "The remaining notes are on the crystal's structure and ground state.", "Its volume ends 8% smaller and its cell's a ends 6% shorter than in the measured structure from which it began. The calculation leaves out thermal and zero-point expansion."]}, "run_times": {"this_property": ["r²SCAN single point, 2 runs (80 atoms): 7 s (18 k-points) and 24 s (72 k-points) on 16 vCPUs (AMD EPYC).", "r²SCAN single point with band energies, 2 runs (80 atoms, 18 k-points): 21 s (bands at 59 k-points) and 30 s (bands at 96 k-points) on 16 vCPUs (AMD EPYC).", "r²SCAN+SOC single point with band energies (80 atoms, 18 k-points, with a search for the band edges over many further k-points): 99 s on 16 vCPUs (Intel Xeon).", "Together these used 48 vCPU-minutes."]}}